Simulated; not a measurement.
{"formula": "ErSi2", "space_group": "Cmcm", "property": "optical response and colour of a metal", "method": {"name": "r²SCAN", "program": "our DFT code", "known_error": "In our tests on 21 metals, its reflectance near 633 nm missed the measured one by 4 percentage points in the median, but by 19 to 28 in copper, TiN and AuAl₂, and in an earlier test by 38 in VN."}, "notes": ["The spectrum is that of independent particles, without local fields or spin–orbit coupling. The free electrons' damping isn't calculated, but taken as 0.1 eV. The transitions between bands are smeared by 0.1 eV, and their lifetimes, which would smooth peaks and dips, are left out.", "A reflectance is a flat surface's at normal incidence, and the colour is that of its mirror reflection in daylight. They and ε are means over polarisations. The film is free-standing and has that mean ε, and the sunlight is AM1.5G. The sphere is far smaller than the wavelength, and a value for a range is a mean over photon energy.", "The 4f electrons of Er are held in the core, so every transition from or to them is missing.", "The lowest plasmon is taken as the first energy at which ε₁ rises through zero with an ε₂ under 2, or under 5 if that zero is sharp. The strongest peak of energy loss can lie far higher. Over 8 eV ε₁ often grazes zero, so the plasmon can be many eV wide, and another zero could have counted. Its energy hasn't been tested against measurement.", "The remaining notes are on the crystal's structure and ground state.", "Er is calculated as trivalent, with its 4f electrons held in the core, so their moment and levels are left out. Its PAW file is pslibrary's, regenerated with an added f projector that was set by agreement with VASP."], "structure": {"cell": {"a": 3.801, "b": 16.432, "c": 3.744}, "sites": [["Er", "4c", 0, 0.1076, 0.25], ["Si", "4c", 0, 0.4577, 0.25], ["Si", "4c", 0, 0.7475, 0.25]], "relaxed_in": "r²SCAN", "starting_structure": "a calculated one from the Open Quantum Materials Database"}, "values": {"unscreened_plasma_energy_of_free_electrons_eV": 5.2, "least_unscreened_plasma_energy_over_polarisations_eV": 2.77, "polarisation_of_plasmon_and_onset": "along c", "lowest_plasmon_eV": 16.32, "interband_onset_eV": null, "reflectance_percent": {"450 nm": 45, "550 nm": 45, "633 nm": 49, "650 nm": 49}, "permittivity_at_633_nm": {"ε1": 0.26, "ε2": 15}, "interband_ε2": {"0.5 eV": 51, "0.75 eV": 25, "1 eV": 16, "1.25 eV": 14, "1.5 eV": 17, "2 eV": 14, "3 eV": 12, "5 eV": 11}, "colour_CIELAB": {"L*": 74, "a*": 3, "b*": 1, "C*": 3}, "sunlight_absorbed_by_an_opaque_piece_percent": 43, "daylight_through_a_10_nm_film_percent": 32, "width_of_hyperbolic_range_eV": 0.0, "absorption_of_a_small_sphere_in_water_um2_per_um3": {"400 to 700 nm": 16, "700 to 1350 nm": 6.9}, "mean_interband_ε2_from_800_to_2500_nm": 22}, "ground_state": {"method": "r²SCAN", "program": "our DFT code", "energy_above_hull_meV_per_atom": 111, "magnetic_order_without_4f_moments": "none"}, "notes_on_the_results": {"notes": ["The free electrons' plasma energy is 5.20 eV (6.0 along a, 2.8 along b and 6.2 along c). The plasmon is given for light polarised along c, where the crystal conducts best. That polarisation's ε₁ first rises through zero at 1.79 eV, but with an ε₂ of 13 that is too damped to count as a plasmon. The lowest zero that is sharp, or has little loss, is the plasmon at 16.32 eV.", "For light polarised along c, the ε₂ of the transitions between bands is already over 1 at 0.3 eV, the lowest energy that is looked at, so no onset is given. A clear window, in which it stays under 1 just above the plasmon, is looked for only where the plasmon lies under 5 eV.", "At 633 nm, by axis, ε is −4.9 + 15i along a, 2.5 + 14i along b and 3.2 + 15i along c. Depending on the polarisation, it reflects 57% along a, 45% along b and 46% along c, a contrast of 12 points.", "The absorption of a small sphere of it in water has no strong, clear peak between 0.5 and 5 eV, but rises to 43 μm² per μm³ by 5 eV. The sphere's plasmon needs ε₁ near −3.5 and a small ε₂.", "From 3.72 eV to 5.35 eV, ε₁ is negative for one polarisation and positive for another, and that is the widest of several such stretches. But to count as hyperbolic it has to be larger in size than ε₂ in both, and no such range is 0.05 eV wide. Within that stretch it comes nearest at 4.84 eV, where ε is −0.46 + 11i along a, 4.1 + 11i along b and −6.8 + 11i along c.", "The remaining notes are on the crystal's structure and ground state.", "Another structure of this formula, one from the Materials Project in space group I4_1/amd, lies 15 meV per atom below the crystal."]}, "run_times": {"this_property": ["Our DFT code, r²SCAN single point with independent-particle optics (6 atoms, 512 k-points, 45 empty bands): 7.1 min on 4 vCPUs (AMD EPYC)."]}}